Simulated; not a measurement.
{"formula": "La2ReO5", "space_group": "I4/m", "property": "Seebeck coefficient against doping and temperature", "of": {"carriers": "electrons"}, "method": {"name": "Boltzmann equation at a constant relaxation time, on HSE06's bands with spin–orbit coupling, as our own script fitted them to its levels and r²SCAN's", "program": "The DFT code and BoltzTraP2 26.3.1", "known_error": "In our only tests with gaps over 1 eV in r²SCAN, on three oxides and TiCoSb, whose gaps reach 2.2 eV, it fell short of all 14 measured coefficients, typically by a third."}, "notes": ["BoltzTraP2 interpolated the bands from 81 k-points that symmetry leaves distinct, and misses further points near the edges by about 1 meV.", "Each mass is that of one parabolic band with as many electrons and the same conductivity or Seebeck coefficient.", "The values without an axis are for grains of all orientations side by side.", "While one sign of carrier conducts, the coefficient depends on how the relaxation time changes with energy, and not on its length. The second set of values has scattering in proportion to the density of states, which in doped crystals missed measurements by more, nearly always falling short, and sometimes had the wrong sign.", "Doping only moves the Fermi level in the static crystal's bands, which is crude at 10²¹ per cm³. Phonon drag and polarons are left out, and whether the crystal can be so doped or so heated isn't calculated.", "The remaining notes are on the crystal's structure and ground state.", "The gap in r²SCAN is typically 20 to 30% too narrow, by our tests.", "With spin–orbit coupling a gap in r²SCAN is usually too narrow, so it needn't be nearer the real one than the gap without."], "caution": "Some of these results are doubtful; see the notes after them.", "structure": {"cell": {"a": 8.943, "c": 6.032}, "sites": [["La", "8h", 0.106, 0.3181, 0], ["Re", "4e", 0, 0, 0.314], ["O", "4d", 0, 0.5, 0.25], ["O", "16i", 0.0947, 0.8134, 0.242]], "relaxed_in": "r²SCAN", "starting_structure": "a calculated one from the Materials Project"}, "values": {"net_doping_per_cm3": [1e+18, 1e+19, 1e+20, 1e+21], "seebeck_coefficient_microvolt_per_K": {"300 K": [-613, -415, -225, -77], "600 K": [-724, -526, -330, -153], "900 K": [-795, -597, -400, -216]}, "seebeck_coefficient_with_scattering_by_density_of_states_microvolt_per_K": {"300 K": [-543, -345, -153, 6], "600 K": [-670, -472, -278, -136], "900 K": [-813, -615, -422, -273]}, "seebeck_coefficient_by_axis_microvolt_per_K": {"a": {"300 K": [-620, -423, -232, -79], "600 K": [-712, -514, -317, -128], "900 K": [-750, -552, -354, -157]}, "c": {"300 K": [-609, -411, -221, -77], "600 K": [-730, -532, -336, -166], "900 K": [-814, -616, -420, -240]}}, "conductivity_over_relaxation_time_1e18_per_ohm_m_s": {"300 K": [0.017, 0.17, 1.6, 8.9], "600 K": [0.0086, 0.086, 0.83, 6.3], "900 K": [0.0063, 0.063, 0.62, 5.4]}, "conductivity_over_relaxation_time_by_axis_1e18_per_ohm_m_s": {"a": {"300 K": [0.0085, 0.084, 0.79, 4.9], "600 K": [0.0044, 0.044, 0.42, 3.2], "900 K": [0.0028, 0.028, 0.28, 2.3]}, "c": {"300 K": [0.034, 0.33, 3.1, 17], "600 K": [0.017, 0.17, 1.6, 13], "900 K": [0.013, 0.13, 1.3, 12]}}, "fermi_level_above_the_conduction_band_bottom_eV": {"300 K": [-0.12, -0.06, 0.0, 0.09], "600 K": [-0.33, -0.21, -0.08, 0.05], "900 K": [-0.55, -0.37, -0.19, 0.0]}, "conductivity_mass_in_electron_masses": {"300 K": [1.7, 1.7, 1.8, 3.2], "600 K": [3.3, 3.3, 3.4, 4.5], "900 K": [4.5, 4.5, 4.6, 5.2]}, "seebeck_mass_in_electron_masses": {"300 K": [2.5, 2.5, 2.6, 2.7], "600 K": [3.0, 3.0, 3.0, 3.1], "900 K": [3.4, 3.4, 3.5, 3.7]}, "highest_power_factor_over_relaxation_time_1e10_W_per_m_K2_s": {"300 K": 8.7, "600 K": 15, "900 K": 25}, "doping_at_that_power_factor_per_cm3": {"300 K": 2e+20, "600 K": 7e+20, "900 K": 1e+21}, "seebeck_coefficient_at_that_power_factor_microvolt_per_K": {"300 K": -166, "600 K": -174, "900 K": -216}, "gap_of_these_bands_eV": 1.98}, "ground_state": {"method": "r²SCAN", "program": "dft", "energy_above_hull_meV_per_atom": 0, "magnetic_order": "none"}, "notes_on_the_results": {"notes": ["The bands are r²SCAN's, corrected by a fit to HSE06's own levels at 36 k-points. Near the edges the fit misses a point that is left out of it by about 8 meV, on average.", "The bands have a gap of 1.98 eV, against a gap of 1.17 eV in r²SCAN with spin–orbit coupling. HSE06 places f bands only roughly, so these results would be unreliable if the narrow f bands of La lay near a band edge, which this calculation doesn't tell.", "Within 0.3 eV of their bottom, the conduction bands have minima at the zone-boundary point k = (0.5, 0.5, 0.5) (2 valleys), at Γ (one valley, 0.09 eV higher) and at a point near k = (0, 0, 0.5) (2 valleys, 0.20 eV higher). Here k is in the reciprocal axes of the conventional cell. Valleys with a barrier of under 15 meV between them count as one.", "The highest power factor is sought among the dopings of 10¹⁷ to 10²¹ per cm³ that give the coefficient the carriers' own sign, and leave the Fermi level within 0.5 eV of the gap. At 900 K it is still rising at one of those limits."]}, "run_times": {"this_property": ["r²SCAN+SOC single point with band energies, 3 runs (16 atoms, 45 k-points): from 11 s (bands at 6 k-points) to 39 s (bands at 77 k-points) on 16 vCPUs (AMD EPYC), summing to 70 s.", "Gaussian-process model of a hybrid's correction to the bands, 3 runs: 1 s each on 4 vCPUs (AMD EPYC), summing to 3 s.", "HSE06+SOC single point with band energies, 3 runs (16 atoms, 3×3×3 k-mesh, light settings): from 93 s (bands at 9 k-points) to 1.7 min (bands at 12 k-points) on 16 vCPUs (AMD EPYC), summing to 4.9 min.", "BoltzTraP2, band interpolation and Boltzmann transport (16 atoms, 5 bands, 81 irreducible k-points): 4 s on 4 vCPUs (AMD EPYC).", "BoltzTraP2, band interpolation and search for valleys (16 atoms, 5 bands, 81 irreducible k-points): 2 s on 4 vCPUs (AMD EPYC).", "Together these used 98 vCPU-minutes."]}}